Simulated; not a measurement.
{"formula": "La6Sb5Se", "space_group": "C2/m", "property": "Bader charges", "method": {"name": "r²SCAN+rVV10, with Bader's analysis of the density", "program": "our DFT code", "known_error": "In our tests on over 100 crystals, our DFT code's and VASP's mean charges of an element differed by 0.01 e in the median, and by about 0.3 e at most, in perchlorates, where our DFT code's match a calculation with all the electrons."}, "notes": ["A Bader charge is not an oxidation state: in a salt it's usually smaller, and in an alloy it also counts how the atoms share the space.", "Our own script averages the atoms' charges, and gives any maximum of the density on a bond between two like atoms of a non-metal or metalloid to those atoms.", "Electrons between the atoms, as in an electride, count as an atom's unless the density has a maximum there.", "The values leave out spin–orbit coupling."], "values": {"mean_charges_e": {"La": 1.6, "Sb": -1.63, "Se": -1.41}, "mean_basin_volumes_Å3": {"La": 24.3, "Sb": 44.3, "Se": 36.8}}, "structure": {"cell": {"a": 7.915, "b": 13.693, "c": 7.913, "beta": 109.44}, "sites": [["La", "4i", 0.2538, 0, 0.7492], ["La", "8j", 0.247, 0.3355, 0.7475], ["Sb", "2a", 0, 0, 0], ["Sb", "4g", 0, 0.3316, 0], ["Sb", "4h", 0, 0.1665, 0.5], ["Se", "2d", 0, 0.5, 0.5]], "relaxed_in": "r²SCAN+rVV10", "starting_structure": "a calculated one from the Alexandria database"}, "ground_state": {"method": "r²SCAN+rVV10", "program": "our DFT code", "energy_above_hull_meV_per_atom": 0, "magnetic_order": "none"}, "run_times": {"this_property": ["Our DFT code, r²SCAN+rVV10 single point with Bader charges (12 atoms, 240 k-points): 30 s on 16 vCPUs (AMD EPYC)."]}}